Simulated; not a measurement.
{"formula": "SrPdAgGa2", "space_group": "P4/nmm", "property": "plasma frequency and Fermi velocity", "method": {"name": "r²SCAN", "program": "The DFT code and BoltzTraP2 26.3.1", "known_error": "In our tests on 28 metals, its plasma frequencies missed the measured ones by 13% in the median and were mostly too high, most of all in the magnets Fe and FeSn, at 1.7 and 2.6 times the measured."}, "notes": ["BoltzTraP2 interpolated the bands from 654 irreducible k-points. The sums over the Fermi surface are at 300 K, without spin–orbit coupling. The plasma frequency is Drude's, unscreened. All electrons are taken to have one mean free path λ, which isn't calculated. Correlations that make electrons heavier are left out."], "structure": {"origin_choice": 2, "cell": {"a": 4.422, "c": 10.727}, "sites": [["Sr", "2c", 0.25, 0.25, 0.2433], ["Pd", "2a", 0.75, 0.25, 0], ["Ag", "2c", 0.25, 0.25, 0.6411], ["Ga", "2b", 0.75, 0.25, 0.5], ["Ga", "2c", 0.25, 0.25, 0.8889]], "relaxed_in": "r²SCAN", "starting_structure": "a calculated one from the Open Quantum Materials Database"}, "values": {"plasma_frequency_eV": 5.37, "rms_fermi_velocity_1e5_m_per_s": 6.94, "resistivity_times_mean_free_path_1e-16_ohm_m2": 12.9, "lowest_plasma_frequency_eV": 3.88, "highest_plasma_frequency_eV": 5.98, "resistivity_times_mean_free_path_along_best_axis_1e-16_ohm_m2": 10.3, "resistivity_times_mean_free_path_along_worst_axis_1e-16_ohm_m2": 26.9}, "ground_state": {"method": "r²SCAN", "program": "dft", "energy_above_hull_meV_per_atom": 51, "magnetic_order": "none"}, "notes_on_the_results": {"notes": ["The plasma frequency is 5.98 eV in the ab plane and 3.88 along c, with a root mean square of 5.37. On their own k-mesh, these sums have 0.48 states per eV and atom at the Fermi level.", "The resistivity times λ is 10.3 × 10⁻¹⁶ Ω m² in the ab plane and 26.9 along c, with a harmonic mean of 12.9."]}, "run_times": {"this_property": ["r²SCAN single point with band energies (10 atoms, 256 k-points, bands at 50 k-points): 23 s on 4 vCPUs (AMD EPYC).", "r²SCAN single point with band energies, 6 runs (10 atoms, 256 k-points): from 11 s (bands at 252 k-points) to 22 s (bands at 654 k-points) on 16 vCPUs (AMD EPYC), summing to 99 s.", "BoltzTraP2, band interpolation and Boltzmann transport, 4 runs (10 atoms): from 8 s (8 bands, 50 irreducible k-points) to 9 s (9 bands, 654 irreducible k-points) on 4 vCPUs (AMD EPYC), summing to 34 s.", "Together these used 30 vCPU-minutes."]}}